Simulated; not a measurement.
{"formula": "Y2V4Al3C3", "space_group": "C2/c", "property": "plasma frequency and Fermi velocity", "method": {"name": "r²SCAN", "program": "The DFT code and BoltzTraP2 26.3.1", "known_error": "In our tests on 28 metals, its plasma frequencies missed the measured ones by 13% in the median and were mostly too high, most of all in the magnets Fe and FeSn, at 1.7 and 2.6 times the measured."}, "notes": ["BoltzTraP2 interpolated the bands from 1214 irreducible k-points. The sums over the Fermi surface are at 300 K, without spin–orbit coupling. The plasma frequency is Drude's, unscreened. All electrons are taken to have one mean free path λ, which isn't calculated. Correlations that make electrons heavier are left out."], "structure": {"cell": {"a": 9.387, "b": 5.411, "c": 13.826, "beta": 103.12}, "sites": [["Y", "8f", 0.0393, 0.0789, 0.8822], ["V", "8f", 0.108, 0.4027, 0.0716], ["V", "8f", 0.2329, 0.4244, 0.4285], ["Al", "4e", 0, 0.4223, 0.25], ["Al", "8f", 0.2486, 0.1642, 0.2513], ["C", "4c", 0.25, 0.25, 0], ["C", "8f", 0.0897, 0.2694, 0.5]], "relaxed_in": "r²SCAN", "starting_structure": "a calculated one from the Open Quantum Materials Database"}, "values": {"plasma_frequency_eV": 1.93, "rms_fermi_velocity_1e5_m_per_s": 1.75, "resistivity_times_mean_free_path_1e-16_ohm_m2": 24.8, "lowest_plasma_frequency_eV": 1.71, "highest_plasma_frequency_eV": 2.23, "resistivity_times_mean_free_path_along_best_axis_1e-16_ohm_m2": 19.4, "resistivity_times_mean_free_path_along_worst_axis_1e-16_ohm_m2": 30.6}, "ground_state": {"method": "r²SCAN", "program": "dft", "energy_above_hull_meV_per_atom": 1, "magnetic_order": "none"}, "notes_on_the_results": {"notes": ["The plasma frequency is 2.23 eV at 9° from a, 1.82 along b and 1.71 at 9° from the normal to the ab plane, with a root mean square of 1.93. On their own k-mesh, these sums have 0.67 states per eV and atom at the Fermi level.", "The resistivity times λ is 19.4 × 10⁻¹⁶ Ω m² at 7° from a, 27.2 along b and 30.6 at 7° from the normal to the ab plane, with a harmonic mean of 24.8."]}, "run_times": {"this_property": ["r²SCAN single point with band energies, 8 runs (24 atoms, 144 k-points): from 17 s (bands at 70 k-points) to 89 s (bands at 607 k-points) on 16 vCPUs, summing to 7.0 min.", "BoltzTraP2, band interpolation and Boltzmann transport, 4 runs (24 atoms, 10 bands): from 3 s (70 irreducible k-points) to 7 s (1,214 irreducible k-points) on 4 vCPUs (Intel Xeon), summing to 16 s.", "Together these used 1.9 vCPU-hours."]}}